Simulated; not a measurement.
{"material": "Ti(0001) on VB(101) (CrB structure)", "family": "metal films on ceramics with which they would react", "design": {"metal": "Ti(0001)", "substrate": "VB(101)"}, "interface": "Ti(0001) on VB(101) (CrB structure)", "metal_structure": "hcp", "model": "A clean film on a clean face, at 0 K. It is strained to a common cell with at least six of its atoms to a layer, and never to a smaller one or a multiple of that, even where the two lattices match, so it usually meets the face at many different sites. The work of adhesion is the work to part them, or twice the metal's surface energy if that is less. The contact angle follows from it by the Young–Dupré equation.", "method": "r²SCAN+rVV10 with PAW at 450 eV, in the DFT code. The learned potential PET-MAD searched for the face's reconstruction and the film's placing, and DFT relaxed the lowest that it found, with the ceramic's lower half held and the film's outer layers rigid. There is no dipole correction. Each material's crystal and surface energy, and an insulator's band edges, were calculated once beforehand, and aren't among this design's timed runs.", "check_against_measurements": {"summary": "This method failed its check. On 45 pairs that would react, changes in the work of adhesion were 1.3 J/m² from those of liquid drops, mostly read at second hand, where 0.45 was allowed and predicting none gives 0.94. Under half of the large changes had the right sign. The drops' works were divided by 0.78, for temperature. A real drop lies on the products of its reaction, while this film lies on the unreacted crystal. The angle was not scored, and the height and any barrier are unchecked.", "properties": {}}, "work_of_adhesion_J_per_m2": 4.81, "work_to_part_J_per_m2": 4.87, "work_to_part_before_sides_relax_J_per_m2": 5.38, "work_to_part_by_PET_MAD_J_per_m2": 4.54, "given_back_as_sides_relax_J_per_m2": {"film": 0.35, "ceramic": 0.17}, "contact_angle_degrees": 0, "metal_surface_energy_J_per_m2": 2.4, "ceramic_surface_energy_mean_of_both_faces_J_per_m2": 3.91, "first_layer_above_highest_ceramic_atom_angstrom": 1.63, "first_layer_to_nearest_ceramic_atom": {"Ti–V": {"least_angstrom": 2.43, "mean_angstrom": 2.66, "film_atoms": 9, "film_atoms_near_the_least": 6, "near_means_within_angstrom": 0.35}, "Ti–B": {"least_angstrom": 2.19, "mean_angstrom": 2.36, "film_atoms": 9, "film_atoms_near_the_least": 9, "near_means_within_angstrom": 0.35}}, "in_the_top_angstrom_of_a_cell_of_the_bare_face": "4 B and 2 V", "area_angstrom2": 67.6, "film_principal_strains": [0.0508, -0.0373], "angle_as_laid_between_film_shortest_in_plane_bond_and_face_shortest_repeat_degrees": 0.0, "k_mesh": [4, 3, 1], "crystals": ["VB is indexed in Cmcm, with a = 3.025 Å, b = 7.993 Å, c = 2.954 Å, as DFT relaxed it. It started from the Crystallography Open Database's entry 2107291, which PET-MAD relaxed first."], "structure_relaxed_by_PET_MAD": {"cell_angstrom": [[-8.457, 0.0, 0.0], [-4.228, -7.993, 0.0], [0.0, 0.0, 27.123]], "elements": ["V", "V", "V", "V", "B", "B", "B", "B", "V", "V", "V", "V", "B", "B", "B", "B", "V", "V", "V", "V", "B", "B", "B", "B", "V", "V", "V", "V", "B", "B", "B", "B", "V", "V", "B", "B", "V", "V", "B", "B", "V", "V", "V", "V", "B", "B", "B", "B", "V", "V", "V", "V", "B", "B", "B", "B", "V", "V", "V", "V", "B", "B", "B", "B", "Ti", "Ti", "Ti", "Ti", "Ti", "Ti", "Ti", "Ti", "Ti", "Ti", "Ti", "Ti", "Ti", "Ti", "Ti", "Ti", "Ti", "Ti", "Ti", "Ti", "Ti", "Ti", "Ti", "Ti", "Ti", "Ti", "Ti", "Ti", "Ti", "Ti", "Ti", "Ti", "Ti", "Ti", "Ti", "Ti"], "positions_angstrom": [[-7.904, -2.786, 5.536], [-3.676, -2.786, 5.536], [-5.79, -1.212, 5.536], [-1.561, -1.212, 5.536], [-7.862, -0.554, 5.5], [-3.634, -0.554, 5.5], [-5.748, -3.444, 5.5], [-9.977, -3.444, 5.5], [-6.819, -6.838, 6.544], [-11.048, -6.838, 6.544], [-4.705, -5.153, 6.545], [-8.934, -5.153, 6.545], [-6.813, -4.53, 6.384], [-2.584, -4.53, 6.384], [-4.698, -7.461, 6.384], [-8.927, -7.461, 6.384], [-5.725, -2.806, 7.592], [-1.497, -2.806, 7.592], [-7.839, -1.191, 7.592], [-3.611, -1.191, 7.592], [-5.718, -0.486, 7.57], [-1.49, -0.486, 7.57], [-7.833, -3.511, 7.57], [-3.604, -3.511, 7.57], [-4.645, -6.813, 8.627], [-8.873, -6.813, 8.627], [-6.759, -5.177, 8.627], [-10.987, -5.177, 8.627], [-4.645, -4.499, 8.627], [-8.873, -4.499, 8.627], [-6.759, -7.491, 8.627], [-10.987, -7.491, 8.627], [-7.784, -2.816, 9.718], [-3.565, -2.812, 9.713], [-7.783, -0.516, 9.709], [-3.559, -0.514, 9.704], [-5.679, -1.183, 9.729], [-1.444, -1.181, 9.702], [-5.669, -3.478, 9.737], [-9.899, -3.484, 9.688], [-6.706, -6.819, 10.741], [-10.93, -6.826, 10.722], [-4.585, -5.155, 10.766], [-8.813, -5.177, 10.72], [-6.701, -4.471, 10.772], [-2.484, -4.477, 10.709], [-4.606, -7.506, 10.729], [-8.824, -7.525, 10.738], [-5.606, -2.799, 11.967], [-9.842, -2.817, 11.796], [-7.755, -1.158, 11.863], [-3.477, -1.195, 11.828], [-5.629, -0.528, 11.998], [-1.408, -0.515, 11.865], [-7.762, -3.477, 11.899], [-3.492, -3.481, 11.881], [-4.576, -6.81, 12.727], [-8.758, -6.795, 12.72], [-6.664, -5.166, 12.8], [-10.875, -5.209, 12.703], [-4.493, -4.522, 12.957], [-8.814, -4.591, 12.791], [-6.7, -7.47, 12.896], [-10.908, -7.351, 12.792], [-15.522, -11.192, 14.206], [-13.905, -8.872, 14.214], [-16.616, -13.805, 14.909], [-12.354, -11.1, 14.279], [-11.021, -8.628, 14.568], [-13.673, -13.721, 14.886], [-18.236, -11.469, 14.831], [-16.71, -8.694, 14.484], [-19.36, -14.315, 14.965], [-15.232, -12.823, 17.036], [-13.872, -10.297, 16.793], [-12.471, -7.664, 16.951], [-12.331, -12.769, 16.998], [-11.086, -10.157, 16.911], [-9.624, -7.606, 16.943], [-18.049, -12.977, 17.145], [-16.662, -10.276, 16.843], [-15.288, -7.683, 17.077], [-15.26, -11.327, 19.31], [-13.85, -8.662, 19.31], [-16.669, -13.991, 19.31], [-12.441, -11.327, 19.31], [-11.032, -8.662, 19.31], [-13.85, -13.991, 19.31], [-18.079, -11.327, 19.31], [-16.669, -8.662, 19.31], [-19.488, -13.991, 19.31], [-15.26, -13.103, 21.623], [-13.85, -10.439, 21.623], [-12.441, -7.774, 21.623], [-12.441, -13.103, 21.623], [-11.032, -10.439, 21.623], [-9.622, -7.774, 21.623], [-18.079, -13.103, 21.623], [-16.669, -10.439, 21.623], [-15.26, -7.774, 21.623]]}, "structure_relaxed_by_DFT": {"cell_angstrom": [[-8.457, 0.0, 0.0], [-4.228, -7.993, 0.0], [0.0, 0.0, 27.123]], "elements": ["V", "V", "V", "V", "B", "B", "B", "B", "V", "V", "V", "V", "B", "B", "B", "B", "V", "V", "V", "V", "B", "B", "B", "B", "V", "V", "V", "V", "B", "B", "B", "B", "V", "V", "B", "B", "V", "V", "B", "B", "V", "V", "V", "V", "B", "B", "B", "B", "V", "V", "V", "V", "B", "B", "B", "B", "V", "V", "V", "V", "B", "B", "B", "B", "Ti", "Ti", "Ti", "Ti", "Ti", "Ti", "Ti", "Ti", "Ti", "Ti", "Ti", "Ti", "Ti", "Ti", "Ti", "Ti", "Ti", "Ti", "Ti", "Ti", "Ti", "Ti", "Ti", "Ti", "Ti", "Ti", "Ti", "Ti", "Ti", "Ti", "Ti", "Ti", "Ti", "Ti", "Ti", "Ti"], "positions_angstrom": [[-7.904, -2.786, 5.536], [-3.676, -2.786, 5.536], [-5.79, -1.212, 5.536], [-1.561, -1.212, 5.536], [-7.862, -0.554, 5.5], [-3.634, -0.554, 5.5], [-5.748, -3.444, 5.5], [-9.977, -3.444, 5.5], [-6.819, -6.838, 6.544], [-11.048, -6.838, 6.544], [-4.705, -5.153, 6.545], [-8.934, -5.153, 6.545], [-6.813, -4.53, 6.384], [-2.584, -4.53, 6.384], [-4.698, -7.461, 6.384], [-8.927, -7.461, 6.384], [-5.725, -2.806, 7.592], [-1.497, -2.806, 7.592], [-7.839, -1.191, 7.592], [-3.611, -1.191, 7.592], [-5.718, -0.486, 7.57], [-1.49, -0.486, 7.57], [-7.833, -3.511, 7.57], [-3.604, -3.511, 7.57], [-4.645, -6.813, 8.627], [-8.873, -6.813, 8.627], [-6.759, -5.177, 8.627], [-10.987, -5.177, 8.627], [-4.645, -4.499, 8.627], [-8.873, -4.499, 8.627], [-6.759, -7.491, 8.627], [-10.987, -7.491, 8.627], [-7.789, -2.82, 9.712], [-3.566, -2.813, 9.706], [-7.788, -0.514, 9.704], [-3.56, -0.514, 9.708], [-5.685, -1.182, 9.723], [-1.448, -1.178, 9.696], [-5.671, -3.478, 9.732], [-9.898, -3.486, 9.688], [-6.708, -6.819, 10.734], [-10.932, -6.827, 10.715], [-4.585, -5.157, 10.748], [-8.812, -5.182, 10.705], [-6.704, -4.472, 10.761], [-2.48, -4.476, 10.702], [-4.607, -7.511, 10.722], [-8.825, -7.526, 10.734], [-5.619, -2.807, 11.934], [-9.842, -2.817, 11.792], [-7.763, -1.164, 11.84], [-3.492, -1.196, 11.826], [-5.636, -0.534, 12.004], [-1.41, -0.52, 11.866], [-7.76, -3.482, 11.901], [-3.492, -3.478, 11.879], [-4.579, -6.8, 12.704], [-8.761, -6.791, 12.713], [-6.653, -5.185, 12.776], [-10.87, -5.198, 12.683], [-4.484, -4.525, 12.936], [-8.81, -4.607, 12.783], [-6.692, -7.471, 12.898], [-10.919, -7.338, 12.81], [-15.489, -11.192, 14.218], [-13.874, -8.862, 14.21], [-16.586, -13.864, 14.852], [-12.376, -11.132, 14.296], [-10.982, -8.709, 14.514], [-13.688, -13.78, 14.852], [-18.228, -11.489, 14.775], [-16.659, -8.681, 14.472], [-19.353, -14.27, 14.941], [-15.236, -12.759, 16.9], [-13.871, -10.269, 16.719], [-12.437, -7.652, 16.88], [-12.335, -12.75, 16.948], [-11.086, -10.164, 16.848], [-9.615, -7.644, 16.886], [-18.038, -12.994, 17.074], [-16.657, -10.24, 16.793], [-15.281, -7.7, 16.992], [-15.256, -11.333, 19.226], [-13.846, -8.669, 19.226], [-16.665, -13.998, 19.226], [-12.437, -11.333, 19.226], [-11.028, -8.669, 19.226], [-13.846, -13.998, 19.226], [-18.075, -11.333, 19.226], [-16.665, -8.669, 19.226], [-19.484, -13.998, 19.226], [-15.256, -13.11, 21.539], [-13.846, -10.445, 21.539], [-12.437, -7.781, 21.539], [-12.437, -13.11, 21.539], [-11.028, -10.445, 21.539], [-9.618, -7.781, 21.539], [-18.075, -13.11, 21.539], [-16.665, -10.445, 21.539], [-15.256, -7.781, 21.539]]}, "work_of_adhesion_is_capped": "The calculated work to part is larger than the metal's own work of cohesion, so the work of adhesion is the latter. The work to part is the interface's, and a margin of under about 0.1 J/m² doesn't settle which would break first.", "notes_on_the_results": {"warnings": ["By PET-MAD's energies of known phases, these two would react, by 0.04 eV an atom. This is their contact before any new phase has grown."]}, "run_times": ["search of a film's placings with PET-MAD (100 atoms): 68 s on 16 vCPUs (AMD EPYC).", "r²SCAN+rVV10 relaxation of a slab, 5 runs (36 to 100 atoms): 57 to 268 s each on 16 vCPUs (AMD EPYC, Intel Xeon)."]}